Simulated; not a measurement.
{"formula": "Ca4RhIr", "space_group": "C2/c", "property": "plasma frequency and Fermi velocity", "method": {"name": "r²SCAN", "program": "The DFT code and BoltzTraP2 26.3.1", "known_error": "In our tests on 28 metals, its plasma frequencies missed the measured ones by 13% in the median and were mostly too high, most of all in the magnets Fe and FeSn, at 1.7 and 2.6 times the measured."}, "notes": ["BoltzTraP2 interpolated the bands from 490 irreducible k-points. The sums over the Fermi surface are at 300 K, without spin–orbit coupling. The plasma frequency is Drude's, unscreened. All electrons are taken to have one mean free path λ, which isn't calculated. Correlations that make electrons heavier are left out."], "values": {"plasma_frequency_eV": 2.58, "rms_fermi_velocity_1e5_m_per_s": 4.12, "resistivity_times_mean_free_path_1e-16_ohm_m2": 32.5, "lowest_plasma_frequency_eV": 2.14, "highest_plasma_frequency_eV": 3.02, "resistivity_times_mean_free_path_along_best_axis_1e-16_ohm_m2": 25.4, "resistivity_times_mean_free_path_along_worst_axis_1e-16_ohm_m2": 41.7}, "structure": {"cell": {"a": 9.063, "b": 13.144, "c": 6.295, "beta": 123.58}, "sites": [["Ca", "8f", 0.1304, 0.1795, 0.0934], ["Ca", "8f", 0.194, 0.4436, 0.2598], ["Rh", "4e", 0, 0.0047, 0.25], ["Ir", "4e", 0, 0.6374, 0.25]], "relaxed_in": "r²SCAN", "starting_structure": "a calculated one from the Alexandria database"}, "ground_state": {"method": "r²SCAN", "program": "dft", "energy_above_hull_meV_per_atom": 20, "magnetic_order": "none"}, "notes_on_the_results": {"notes": ["The plasma frequency is 3.02 eV at 7° from c, 2.50 along b and 2.14 at 7° from the normal to the bc plane, with a root mean square of 2.58. On their own k-mesh, these sums have 0.39 states per eV and atom at the Fermi level.", "The resistivity times λ is 25.4 × 10⁻¹⁶ Ω m² at 7° from c, 34.5 along b and 41.7 at 7° from the normal to the bc plane, with a harmonic mean of 32.5."]}, "run_times": {"this_property": ["r²SCAN single point with band energies, 5 runs (12 atoms, 175 k-points): from 13 s (bands at 74 k-points) to 24 s (bands at 320 k-points) on 16 vCPUs (AMD EPYC), summing to 1.8 min.", "BoltzTraP2, band interpolation and Boltzmann transport, 3 runs (12 atoms, 5 bands): from 2 s (74 irreducible k-points) to 3 s (194 irreducible k-points) on 4 vCPUs (AMD EPYC), summing to 7 s.", "Together these used 28 vCPU-minutes."]}}